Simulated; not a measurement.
{"formula": "FeSbTe", "space_group": "P2/m", "property": "magnetic ground state among collinear orders", "method": {"name": "r²SCAN", "program": "dft", "known_error": "On metals of V to Ni other than oxides and halides in our tests, it told rightly whether a magnet has a net moment or is an antiferromagnet in 82 of 96, made strong magnets' net moments 14% too large on average, and gave moments to 13 of 22 that have no magnetic order. Its competing phases and elements may have used any of our builds. Put on one zero, their energies agreed within 0.13 meV per atom in nine of ten, but about one magnetic run in fifty ended in another state."}, "notes": ["The moments are spins alone, and a site's is that within a sphere whose radius is about 0.4 of its atom's shortest bond.", "A label such as Fe1 counts that element's sites, in the structure's order.", "The values with spin–orbit coupling rest on a further run, with no atom moved and the spins started along c. All the others leave it out.", "The polarisation is averaged over about 0.1 eV.", "Moments that are too large can reverse the polarisation's sign, as they do in iron.", "In our tests r²SCAN made most magnetic metals' net moments too large, a few by over half. A weak moment can be several times too large, and even a large one may not be real."], "caution": "Some of these results are doubtful; see the notes after them.", "values": {"magnetic_order": "ferrimagnetic", "kind_of_order_is_decided_in_this_method": true, "net_moment_μB_per_formula_unit": 0.19, "magnetisation_T": 0.033, "site_moments_μB": {"Fe1": 2.27, "Fe2": -1.92}, "spin_polarisation_at_fermi_level_percent": 34, "with_spin_orbit": {"sizes_of_spin_moments_μB": {"Fe": {"from": 1.91, "to": 2.25}}, "net_spin_moment_μB_per_formula_unit": 0.19}, "without_it_on_the_same_k_points": {"sizes_of_spin_moments_μB": {"Fe": {"from": 1.92, "to": 2.25}}, "net_spin_moment_μB_per_formula_unit": 0.18}, "list_of_orders": [{"order": "the ground state's order (spins opposed in none of the Fe1–Fe1 pairs at 3.73 Å, all of the Fe1–Fe2 pairs at 4.60 Å, all at 4.66 Å and none of the Fe1–Fe1 pairs at 6.46 Å)", "energy_meV_per_magnetic_atom": -82}, {"order": "spins opposed in none of the Fe1–Fe1 pairs at 3.73 Å, none of the Fe1–Fe2 pairs at 4.60 Å, all at 4.66 Å and all of the Fe1–Fe1 pairs at 6.46 Å", "energy_meV_per_magnetic_atom": -53}, {"order": "spins opposed in none of the Fe1–Fe1 pairs at 3.73 Å, all of the Fe1–Fe2 pairs at 4.60 Å, none at 4.66 Å and all of the Fe1–Fe1 pairs at 6.46 Å", "energy_meV_per_magnetic_atom": -38}, {"order": "spins opposed in all of the Fe1–Fe1 pairs at 3.73 Å, half of the Fe1–Fe2 pairs at 4.60 Å, half at 4.66 Å and all of the Fe1–Fe1 pairs at 6.46 Å", "energy_meV_per_magnetic_atom": -7.9}, {"order": "parallel spins (1.2 to 1.8 μB on Fe)", "energy_meV_per_magnetic_atom": 0}]}, "structure": {"cell": {"a": 5.499, "b": 3.73, "c": 6.461, "beta": 90.91}, "sites": [["Fe", "1a", 0, 0, 0], ["Fe", "1h", 0.5, 0.5, 0.5], ["Sb", "2m", 0.2042, 0, 0.6392], ["Te", "2n", 0.2904, 0.5, 0.1475]], "relaxed_in": "r²SCAN", "starting_structure": "a calculated one from the Materials Project"}, "ground_state": {"method": "r²SCAN", "program": "dft", "energy_above_hull_meV_per_atom": 106}, "notes_on_the_results": {"notes": ["By their coarse meshes of k-points, the list's energies can be several meV off.", "Another structure of this formula, one from the Materials Project in space group P2_1/c, lies 23 meV per atom below the crystal.", "Spins are parallel out to 3.73 Å, and opposed in all of the Fe1–Fe2 pairs at 4.60 Å and in all at 4.66 Å.", "This is the lowest state found from 26 collinear starts. The list's distances and energies, per Fe, are from rougher runs with fewer k-points, on one structure close to the final one. With the two compared states relaxed and with the full k-points, this state lies 18.1 meV per Fe below the state whose large Fe spins are parallel. The list leaves out further states, from +23 up."]}}